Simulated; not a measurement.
{"subject": "Diffusion of one O adatom on Au(100)", "series": ["Adatoms on Au(100), in which the adatom changes", "O adatoms on metals' fcc (100) faces, in which the substrate's metal changes"], "substrate": "The cell has Au₈₀ and one adatom, in 11.60 × 11.60 Å at 90°, and is 23.7 Å high. It was cut from the fcc crystal (a = 4.101 Å in r²SCAN+rVV10), with close-packed rows along x, and its lowest 32 atoms are held. The clean slab was relaxed in each semilocal method, also from one random shake, which found nothing lower by over 0.02 eV. No other reconstruction was tried, whatever the real face does.", "method": {"r²SCAN+rVV10": "Plane-wave PAW in the DFT code, with a cutoff of 570 eV (the middle of a smooth one), 3 × 3 k-points centred on Γ, Gaussian smearing of 0.15 eV extrapolated to zero, and a dipole correction. Sites and saddles were run without spin, unless a test of each found a lower magnetic state. Each site and saddle is converged to 0.03 eV/Å on DFT's own forces, and each saddle's DFT curvature along its path is negative or nearly zero, unless a doubt says otherwise. Forces had an SCF tolerance of 1e-6 eV an atom, which is looser than the default. Each energy had the default, and the program's search for lower electronic states.", "PBEsol": "Converged in the same way at its own lattice constant (-0.4%), with a cutoff of 510 eV. r²SCAN+rVV10's points didn't give its barriers, so it had a search of its own, from those paths.", "RPBE": "Converged in the same way at its own lattice constant (+2.4%), with a cutoff of 510 eV. r²SCAN+rVV10's points didn't give its barriers, so it had a search of its own, from those paths.", "search": "The learned potential PET-MAD-S v1.6.0, corrected to this case's 11 r²SCAN+rVV10 points, proposed the structures. From 5 unlike places it found 3 sites and traced 4 paths between sites. Exchange with the surface's atoms isn't covered. Every energy here is DFT's, but which sites a saddle joins, and the stability of each point in other directions, rest on that corrected potential.", "left_out": "The energies have no zero-point or thermal part, and no spin–orbit coupling. The cell is neutral, and the surface has no defects but those named."}, "known_errors": ["Against 87 measured barriers on flat faces, mostly of metals, r²SCAN+rVV10's median error is 26% (0.08 eV), more often too high than too low, which misses our mark of 20%. Between cases that share an adatom or a substrate and differ by over 0.1 eV, it has the right order in 169 of 186 pairs, with a mean error of 47% of the mean difference. The measurements have errors too, and those of different laboratories sometimes differ severalfold. On the 67 that all three have, the median errors are 25% in r²SCAN+rVV10, 26% in PBEsol and 19% in RPBE.", "Against 26 measured adsorption energies of metal atoms, nearly all on metals, r²SCAN+rVV10's median error is 26% (0.53 eV; always guessing the measured median gives 15%), and it binds too strongly in 21. That misses our mark of 10%.", "A harder search from other starts, begun on another potential, was made for 24 random cases of this sort. It changed none of 31 barriers by over 0.03 eV, and 2 more had a value in only one of the searches. Rearranged structures are only met by chance, and it met one over 0.1 eV below the usual search's lowest in 1 of those cases. In one its lowest site was 1.6 eV (20%) higher.", "In 15 random cases on flat metals, two more layers with a finer k-mesh and more vacuum changed barriers by a mean of 0.01 eV (2% of their mean size) and at most 0.03 eV, and adsorption energies by a mean of 0.04 eV (1% or less of their mean size) and at most 0.14 eV. In 1 case the larger cell gave no barrier. In one more the two cells' lowest sites were unlike structures, 2.8 eV apart.", "In 11 random cases on flat metals, a wider cell changed barriers by a mean of 0.01 eV (3% of their mean size) and at most 0.07 eV, and adsorption energies by a mean of 0.04 eV (1% of their mean size) and at most 0.11 eV. In one more the two cells' lowest sites were unlike structures, 1.1 eV apart."], "meanings": "An adsorption energy is from the clean slab and the free atom, and is negative where the atom binds. A barrier for hopping is the highest saddle on the lowest route that was found from the adatom's lowest site to a copy of it, less that site's energy. A structure counts as rearranged, and not as a site, if an atom of the slab has left its place, or if the adatom lies over 2 Å below where it would touch the slab from above (by covalent radii).", "energies_eV": {"barrier for hopping, in the easiest direction": {"r²SCAN+rVV10": 0.065, "PBEsol": 0.052, "RPBE": 0.065}, "adsorption energy": {"r²SCAN+rVV10": -2.841, "PBEsol": -3.424, "RPBE": -2.565}}, "agreement_between_methods": ["The barrier for hopping spans 0.013 eV among these 3 methods, or 21% of their mean size.", "The adsorption energy spans 0.859 eV among these 3 methods, or 29% of their mean size.", "They agree on the sign of each energy that more than one of them gives."], "rates_per_second": {"about": "At 25, 100, 250 and 400 °C, for crossing one copy of that saddle from the site that its barrier counts from, by transition-state theory with no tunnelling or recrossing. Every method takes r²SCAN+rVV10's prefactors, which treat the adatom alone, on a held slab, as a quantum harmonic oscillator. The prefactors haven't been checked against measurements, and an error of 0.1 eV in a barrier changes a rate 49-fold at 25 °C and 5.6-fold at 400 °C.", "hopping, in the easiest direction": {"prefactor": "3.9e12, 4.0e12, 4.1e12, 4.1e12 (from vibrations of 6.7, 7.8 and 11.1 THz at the site, and 11.8 and 11.9 THz across the saddle)", "note": "The barrier is under 3 kT from 25 °C in r²SCAN+rVV10, PBEsol and RPBE. The motion is then no longer by separate hops, and the rate is only a scale.", "r²SCAN+rVV10": "3.1e11, 5.3e11, 9.6e11, 1.3e12", "PBEsol": "5.2e11, 7.9e11, 1.3e12, 1.7e12", "RPBE": "3.1e11, 5.3e11, 9.6e11, 1.3e12", "fastest_over_slowest": "1.7, 1.5, 1.3, 1.3"}}, "routes_in_r²SCAN+rVV10": {"barrier for hopping, in the easiest direction": "Routes of this height span the whole plane. On the corrected potential one of them has 4 moves, of 1.2, 1.2, 0.6 and 0.5 Å, and advances by (0.0, 2.9) Å."}, "sites_and_saddles_in_r²SCAN+rVV10": {"lowest site": {"place": "0.6 Å from a fourfold hollow", "nearest_neighbours_A": "1 Au at 2.09, 2 Au at 2.21", "height_over_the_clean_slab's_outermost_atom_A": 0.99, "most_displaced_atom_of_the_slab": "Au, by 0.42 Å", "adatom's_Bader_charge_e": -0.83, "adatom's_Hirshfeld_moment_muB": 0.0, "change_in_the_work_function_eV": 0.18, "atoms_around_the_adatom_A": "O 0.00 0.00 0.00; Au 1.34 -1.34 -0.88; Au 0.85 1.83 -0.92; Au -1.83 -0.85 -0.92; Au -2.03 2.03 -0.98; Au -0.41 0.41 -3.11; Au 2.45 0.35 -2.94; Au -0.35 -2.45 -2.95"}, "saddle of the hop": {"energy_over_the_lowest_site_eV": 0.065, "place": "0.6 Å from a bridge", "nearest_neighbours_A": "2 Au at 2.05", "height_over_the_clean_slab's_outermost_atom_A": 1.16, "most_displaced_atom_of_the_slab": "Au, by 0.19 Å", "adatom's_Bader_charge_e": -0.8, "adatom's_Hirshfeld_moment_muB": 0.0, "change_in_the_work_function_eV": 0.25, "adatom's_rough_share_of_the_motion_along_the_path": 0.92, "atoms_around_the_adatom_A": "O 0.00 0.00 0.00; Au 1.61 -0.70 -1.06; Au -1.61 -0.69 -1.06; Au 1.46 2.30 -1.17; Au -1.46 2.30 -1.18; Au 0.00 0.79 -3.19; Au 0.00 -2.07 -3.13; Au -1.46 -3.62 -1.17; Au 1.46 -3.62 -1.17"}, "other site 1": {"energy_over_the_lowest_site_eV": 0.047, "place": "a bridge", "nearest_neighbours_A": "2 Au at 2.02", "height_over_the_clean_slab's_outermost_atom_A": 1.33, "most_displaced_atom_of_the_slab": "Au, by 0.21 Å", "adatom's_Bader_charge_e": -0.78, "adatom's_Hirshfeld_moment_muB": 0.0, "change_in_the_work_function_eV": 0.3, "atoms_around_the_adatom_A": "O 0.00 0.00 0.00; Au -0.01 -1.62 -1.21; Au -0.01 1.62 -1.21; Au 2.95 1.46 -1.34; Au 2.95 -1.46 -1.34; Au -2.96 -1.46 -1.35; Au -2.96 1.46 -1.35; Au 1.42 0.00 -3.31; Au -1.43 0.00 -3.31"}}, "in_the_other_searches": {"PBEsol": {"lowest site": {"place": "a bridge", "nearest_neighbours_A": "2 Au at 2.01", "size_of_the_adatom's_moment_muB": 0.0}, "saddle of the easiest hop": {"place": "0.6 Å from a fourfold hollow", "nearest_neighbours_A": "1 Au at 2.05, 1 Au at 2.08", "size_of_the_adatom's_moment_muB": 0.0}}, "RPBE": {"lowest site": {"place": "a bridge", "nearest_neighbours_A": "2 Au at 2.05", "size_of_the_adatom's_moment_muB": 0.0}, "saddle of the easiest hop": {"place": "0.7 Å from a fourfold hollow", "nearest_neighbours_A": "1 Au at 2.08, 1 Au at 2.12", "size_of_the_adatom's_moment_muB": 0.0}}}, "clean_surface": {"work_function_eV": {"r²SCAN+rVV10": 5.12, "PBEsol": 5.16, "RPBE": 4.89}, "top_layer's_d_band_centre_from_the_Fermi_level_eV": {"r²SCAN+rVV10": {"Au": -3.55}}}, "free_atom": {"moment_muB": {"r²SCAN+rVV10": 2.0, "PBEsol": 2.0, "RPBE": 2.0}}, "run_times": ["r²SCAN+rVV10 relaxation of a bulk metal in the DFT code (1 atoms): 8 s on 8 vCPUs (AMD EPYC).", "r²SCAN+rVV10 relaxation of a clean slab (80 atoms): 464 s on 16 vCPUs (AMD EPYC).", "search for sites and paths on the learned potential PET-MAD-S v1.6.0 (81 atoms): 101 s on 8 vCPUs (AMD EPYC).", "r²SCAN+rVV10 single points that steer the search in the DFT code, 2 runs (81 atoms): 12 to 20 s each on one H100.", "search for sites and paths on the learned potential PET-MAD-S v1.6.0, corrected to the DFT points so far, 5 runs (81 atoms): 101 to 305 s each on 8 vCPUs (AMD EPYC, Intel Xeon).", "r²SCAN+rVV10 points that settle a minimum, and its search for lower states, in the DFT code, 2 runs (81 atoms): 55 to 59 s each on one H100.", "r²SCAN+rVV10 points that settle a saddle, and its search for lower states, in the DFT code, 2 runs (81 atoms): 53 to 63 s each on one H100.", "r²SCAN+rVV10 single point of a clean slab, with the search for lower states, in the DFT code (80 atoms): 36 s on one H100.", "r²SCAN+rVV10 states of a free atom in the DFT code (1 atoms): 51 s on 8 vCPUs (AMD EPYC).", "r²SCAN+rVV10 single points for the adatom's vibrations in the DFT code, 2 runs (81 atoms): 32 to 38 s each on one H100.", "PBEsol relaxation of a bulk metal in the DFT code (1 atoms): 7 s on 8 vCPUs (AMD EPYC).", "PBEsol relaxation of a clean slab, 2 runs (80 atoms): 29 to 380 s each on 16 vCPUs (AMD EPYC, Intel Xeon).", "PBEsol single point of a clean slab, with the search for lower states, in the DFT code (80 atoms): 24 s on one H100.", "PBEsol states of a free atom in the DFT code (1 atoms): 16 s on 8 vCPUs (AMD EPYC).", "PBEsol points that settle a minimum, and its search for lower states, in the DFT code, 2 runs (81 atoms): 33 to 40 s each on one H100.", "PBEsol points that settle a saddle, and its search for lower states, in the DFT code, 2 runs (81 atoms): 44 to 48 s each on one H100.", "RPBE relaxation of a bulk metal in the DFT code (1 atoms): 7 s on 8 vCPUs (AMD EPYC).", "RPBE relaxation of a clean slab, 2 runs (80 atoms): 28 to 1,158 s each on 16 vCPUs (AMD EPYC, Intel Xeon).", "RPBE single point of a clean slab, with the search for lower states, in the DFT code (80 atoms): 29 s on one H100.", "RPBE states of a free atom in the DFT code (1 atoms): 16 s on 8 vCPUs (AMD EPYC).", "RPBE points that settle a minimum, and its search for lower states, in the DFT code, 2 runs (81 atoms): 36 to 38 s each on one H100.", "RPBE points that settle a saddle, and its search for lower states, in the DFT code, 2 runs (81 atoms): 48 to 54 s each on one H100.", "RPBE single points that steer the search in the DFT code (81 atoms): 14 s on one H100."]}